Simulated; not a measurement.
{"formula": "CdAl2Te4", "space_group": "I-4", "property": "point defect", "of": {"defect": "interstitial H"}, "method": {"name": "r²SCAN+rVV10 supercell at one k-point, searched from several starting structures in PBEsol, corrected for its size, and set against HSE06's band edges", "program": "VASP 6.6.1, with our DFT code for the band edges and the permittivity, and pydefect 0.10.1 for the correction", "known_error": "Hydrogen's levels were 0.07 eV from measured ones on average in eight semiconductors; formation energies were 0.5 eV off for Schottky and Frenkel pairs, nearly all in halides, and a like calculation of neutral oxygen vacancies was 0.8 eV off."}, "notes": ["Charges from +1 to −1 were calculated, in a supercell of 56 atoms whose images lie 12.4 Å apart. There, at one mean-value k-point, away from Γ, VASP relaxed ten defect structures with PBEsol, and then, with r²SCAN+rVV10, the best at each charge that the defect held. A relaxation stops, often at its first step in the second functional, once it is predicted to gain under 4 meV more in the first or 8 meV in the second, and that gain is counted. One that runs out of steps may have up to 50 meV left. The size correction (after Kumagai and Oba) uses a static permittivity of 9.5 to 9.6 by axis.", "H₂ is taken as no richer than at 1000 K and 1 bar, and all else is at 0 K.", "Only its likeliest places were calculated, so a lower one may have been missed. Only the nearest neighbours are listed, so longer bonds may be left out. HSE06 often makes so wide a gap too narrow, by a few tenths of an eV or, in the widest, by over 2 eV, so levels may lie further from one edge or both than is given, and one just inside the true gap may be missed. The edges' error also passes into the formation energies of charged states, and of those with a shallow or localised carrier.", "The remaining notes are on the crystal's structure and ground state.", "The gap in r²SCAN+rVV10 is typically 20 to 30% too narrow, by our tests.", "With spin–orbit coupling a gap in r²SCAN+rVV10 is usually too narrow, so it needn't be nearer the real one than the gap without."], "caution": "Some of these results are doubtful; see the notes after them.", "values": {"host_band_gap_eV": 2.57, "stable_charges": [1, -1], "transition_levels": [{"charges": "+1/-1", "above_valence_band_eV": 1.2, "below_conduction_band_eV": 1.37}], "formation_energy_with_fermi_level_at_valence_band_top_eV": {"+1": 0.62, "-1": 3.02}, "formation_energy_with_fermi_level_in_mid_gap_eV": 1.73, "growth_for_these_energies": {"favours_the_defect": "most", "chemical_potentials_from_elements_at_0_K_eV": {"H": -0.71}, "in_equilibrium_with": ["H₂ gas at 1000 K and 1 bar"]}}, "structure": {"cell": {"a": 6.193, "c": 11.782}, "sites": [["Cd", "2a", 0, 0, 0], ["Al", "2b", 0, 0, 0.5], ["Al", "2c", 0, 0.5, 0.25], ["Te", "8g", 0.2261, 0.2455, 0.6378]], "relaxed_in": "r²SCAN+rVV10", "starting_structure": "a calculated one from the Materials Project"}, "ground_state": {"method": "r²SCAN+rVV10", "program": "our DFT code", "energy_above_hull_meV_per_atom": 0, "magnetic_order": "none"}, "notes_on_the_results": {"notes": ["Aligned by the mean electrostatic potential, HSE06's valence-band top lies 0.25 eV below r²SCAN+rVV10's, and its conduction-band bottom 0.12 eV above r²SCAN+rVV10's, whose gap is 2.20 eV with the supercell's settings. These values leave out spin–orbit coupling, which narrows the ground state's gap by 0.26 eV. Unless it is said below, a deep level stays put while those edges move, so its depth changes by that edge's shift.", "The level (+1/−1) takes more than one electron at once (negative U), and there the charge 0 lies 0.52 eV higher with its hole self-trapped (and its self-interaction taken out).", "At a charge of +1, it has 1 Te at 1.69 Å. At a charge of −1, it has 2 Al at 1.77 Å.", "These further numbers aren't settled. The distortion that traps the hole costs 0.69 eV, so that its light would peak at 1.21 eV.", "With the Fermi level at the valence-band top, the formation energy is 2.34 eV at a charge of 0. By these runs that charge is never stable."]}, "run_times": {"this_property": ["Our DFT code, r²SCAN single point, 2 runs (7 atoms): 9 s (4×4×4 k-mesh) and 17 s (200 k-points) on 4 vCPUs (AMD EPYC).", "Our DFT code, r²SCAN single point with band energies, 2 runs (7 atoms, 4×4×4 k-mesh): 11 s (bands at 26 k-points) and 18 s (bands at 62 k-points) on 4 vCPUs (AMD EPYC).", "Our DFT code, HSE06 single point with band energies (7 atoms, 4×4×4 k-mesh, bands at 2 k-points): 56 s on 16 vCPUs (AMD EPYC).", "Our DFT code, r²SCAN single point with band energies (7 atoms, 75 k-points, bands at 4 k-points): 9 s on 4 vCPUs (Intel Xeon 6975P-C).", "Our DFT code, r²SCAN DFPT Γ-point phonons, permittivity and Born charges with their ground state (7 atoms, 75 k-points, 7×7×7 k-mesh for the density and further k-points of its own for the field's response): 2.2 min on 4 vCPUs (AMD EPYC 9R45).", "pydefect, finite-size charge corrections, 19 runs: 2 to 4 s each on 4 vCPUs, summing to 50 s.", "Its runs, timed or not, include those on the perfect crystal, and any on an element, but not those behind its hull of competing phases."]}}